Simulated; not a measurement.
{"formula": "C5H4BrClCuN", "space_group": "P2_1/c", "property": "band gap under pressure", "method": {"name": "r²SCAN+rVV10, from cells of slightly less and more volume with the shape and atoms relaxed, at 0 K", "program": "dft", "known_error": "In our tests of r²SCAN on nine mostly stiff crystals without moments, the gap's dE/d ln V was on average 1.0 eV from the measured one and its dE/dP 7 meV per GPa, though a soft crystal's error per GPa can be many times that."}, "notes": ["Its molecules, chains or layers are only weakly bound to one another, so the modulus, and any slope per GPa, is rough.", "The remaining notes are on the crystal's structure and ground state.", "r²SCAN binds monovalent Cu in halides too weakly against divalent Cu and the metal, by 0.3 to 0.5 eV for each Cu atom in our tests against measurement. So it makes the real CuCl, CuBr and CuI unstable, and halides with less Cu too stable.", "r²SCAN+rVV10 puts Cu's and Ag's filled d levels too high, so such a compound's gap is typically 0.6 to 1.1 eV too narrow, and can close."], "caution": "Some of these results are doubtful; see the notes after them.", "values": {"gap_slope_with_pressure_meV_per_GPa": 40.3, "gap_slope_with_log_volume_eV": -0.59, "least_direct_gap_slope_with_log_volume_eV": null, "hydrostatic_bulk_modulus_GPa": 14.8}, "structure": {"cell": {"a": 8.698, "b": 3.774, "c": 20.708, "beta": 102.28}, "sites": [["N", "4e", 0.1947, 0.0638, 0.1591], ["H", "4e", 0.0419, 0.6547, 0.5783], ["H", "4e", 0.3635, 0.2724, 0.2346], ["H", "4e", 0.4154, 0.6888, 0.3241], ["H", "4e", 0.472, 0.0913, 0.9357], ["Cu", "4e", 0.026, 0.136, 0.2092], ["C", "4e", 0.1631, 0.5812, 0.5986], ["C", "4e", 0.2803, 0.6378, 0.5636], ["C", "4e", 0.344, 0.1567, 0.1856], ["C", "4e", 0.4348, 0.9545, 0.0907], ["C", "4e", 0.4659, 0.1071, 0.1531], ["Br", "4e", 0.1583, 0.1249, 0.3277], ["Cl", "4e", 0.2305, 0.68, 0.9852]], "relaxed_in": "r²SCAN+rVV10", "starting_structure": "a measured one from the Crystallography Open Database"}, "ground_state": {"method": "r²SCAN+rVV10", "program": "dft", "energy_above_hull_meV_per_atom": 286, "band_gap_eV": 1.59, "magnetic_order": "none"}, "notes_on_the_results": {"notes": ["With 2% less and more volume (steps of 0.02 in ln V), and the shape and atoms relaxed, the pressure changes by +0.32 and −0.27 GPa, which is a bulk modulus of 14.8 GPa. Each 1% of volume changes a by 0.23%, b by 0.30% and c by 0.44%, and the angles too.", "The r²SCAN+rVV10 gap changes by +11 meV when squeezed and by −12 meV when stretched, so dE/d ln V is −0.59 eV and dE/dP is 40.3 meV per GPa.", "The least direct gap changes by −17 meV when squeezed and by +3 meV when stretched. Those make no single slope. The squeezed side alone gives a dE/d ln V of 0.87 eV and the stretched side 0.15, and neither counts as a result.", "A slope of under 1 eV in the volume is within the method's error, so even its sign is unsure.", "The remaining notes are on the crystal's structure and ground state.", "Its volume ends 6% smaller than in the measured structure from which it began. The calculation leaves out thermal and zero-point expansion."]}, "run_times": {"this_property": ["r²SCAN+rVV10 relaxation in a fixed cell, 9 runs (52 atoms, 64 k-points): from 28 s (1 step) to 75 s (7 steps) on 16 vCPUs (AMD EPYC), summing to 7.5 min.", "r²SCAN+rVV10 single point with band energies, 3 runs (52 atoms, 18 k-points): from 15 s (bands at 23 k-points) to 21 s (bands at 36 k-points) on 16 vCPUs (AMD EPYC), summing to 54 s.", "Together these used 2.2 vCPU-hours."]}}